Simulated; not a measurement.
{"formula": "Ba3In4Sn2", "space_group": "C2/m", "property": "electric field gradients and quadrupole couplings", "method": {"name": "r²SCAN", "program": "dft", "known_error": "In our tests on 74 crystals, 83 quadrupole couplings of various elements lay typically 10% from the measured ones, and within 25% four times in five, though small ones can be far off."}, "notes": ["The gradients are for atoms at rest. Vzz is the tensor's principal value of largest size. A coupling is the size of eQVzz/h, for the isotope's tabulated quadrupole moment Q (Stone, IAEA, INDC(NDS)-0833, 2021). A site's number counts its element's sites in the structure's order.", "Spin–orbit coupling is left out, which can move the gradients at and beside In and Sn. In our tests it moved some heavy elements' by next to nothing, and Bi's in Bi₂Se₃ by over half."], "caution": "Some of these results are doubtful; see the notes after them.", "structure": {"cell": {"a": 13.343, "b": 4.886, "c": 9.902, "beta": 98.67}, "sites": [["Ba", "2a", 0, 0, 0], ["Ba", "4i", 0.3261, 0, 0.3394], ["In", "4i", 0.0247, 0, 0.3631], ["In", "4i", 0.2584, 0, 0.9307], ["Sn", "4i", 0.3823, 0, 0.7159]], "relaxed_in": "r²SCAN", "starting_structure": "a calculated one from the Alexandria database"}, "values": {"sites": {"Ba1": {"Vzz_1e21_V_per_m2": -4.79, "asymmetry": 0.39, "isotope": "137Ba", "quadrupole_coupling_size_MHz": 27.3, "highest_NQR_line_MHz": 14.0}, "Ba2": {"Vzz_1e21_V_per_m2": -3.01, "asymmetry": 0.9, "isotope": "137Ba", "quadrupole_coupling_size_MHz": 17.2, "highest_NQR_line_MHz": 9.69}, "In1": {"Vzz_1e21_V_per_m2": -4.21, "asymmetry": 0.85, "Vzz_axis": "at 22° to its shortest bond (to In)", "isotope": "115In", "quadrupole_coupling_size_MHz": 78.6, "highest_NQR_line_MHz": 12.3}, "In2": {"Vzz_1e21_V_per_m2": -7.5, "asymmetry": 0.62, "Vzz_axis": "along b", "isotope": "115In", "quadrupole_coupling_size_MHz": 140, "highest_NQR_line_MHz": 22.6}, "Sn": {"Vzz_1e21_V_per_m2": -11.5, "asymmetry": 0.16}}}, "ground_state": {"method": "r²SCAN", "program": "dft", "energy_above_hull_meV_per_atom": 18, "magnetic_order": "none"}, "notes_on_the_results": {"notes": ["By Löwdin's projections, In1's p orbital along the axis of Vzz holds 0.73 electrons, and the two across it 0.70 each on average; In2's p orbital along the axis of Vzz holds 0.77 electrons, and the two across it 0.71 each on average. These counts move charge from anions to cations, so they compare only between sites with like neighbours, and to about 0.03 electron. In our tests an imbalance of under 0.2 electron followed the gradient poorly.", "At Ba1, Ba2 and Sn, a coarser mesh of k-points may change the gradient by up to a quarter, or by 0.04 × 10²¹ V/m² where it is small.", "Where the asymmetry is near 1, Vzz's sign and axis say little."]}, "run_times": {"this_property": ["r²SCAN single point with electric field gradients, 2 runs (9 atoms): 23 s (588 k-points) and 43 s (1,470 k-points) on 16 vCPUs (AMD EPYC).", "r²SCAN single point (9 atoms, 300 k-points): 16 s on 16 vCPUs (AMD EPYC).", "Together these used 22 vCPU-minutes."]}}